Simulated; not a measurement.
{"formula": "AgSnSbS4", "space_group": "Imma", "property": "Seebeck coefficient against doping and temperature", "of": {"carriers": "electrons"}, "method": {"name": "Boltzmann equation at a constant relaxation time, on r²SCAN's bands with spin–orbit coupling", "program": "The DFT code and BoltzTraP2 26.3.1", "known_error": "In our tests on six undoped semimetals at 300 K, it had the wrong sign in four, and missed the measured coefficients by 9 to 177 μV/K. In later tests with the DFT code on ScAs and WSi₂, whose bands overlap by over 1 eV, it had the right signs, and missed their small coefficients by up to 7 μV/K. In our tests on 18 doped crystals with gaps under 1 eV in r²SCAN, it missed 76 measured coefficients by 24 μV/K in the median, and nine in ten by under 100."}, "notes": ["BoltzTraP2 interpolated the bands from 349 k-points that symmetry leaves distinct, and misses further points near the edges by about 1 meV.", "The undoped values hang on the gap, and the coefficient above all on the assumption that electrons and holes have the same relaxation time.", "Each mass is that of one parabolic band with as many electrons and the same conductivity or Seebeck coefficient. Those are of the electrons alone, and count the undoped crystal's own among them.", "The values without an axis are for grains of all orientations side by side.", "While one sign of carrier conducts, the coefficient depends on how the relaxation time changes with energy, and not on its length. The second set of values has scattering in proportion to the density of states, which in doped crystals missed measurements by more, nearly always falling short, and sometimes had the wrong sign.", "Doping only moves the Fermi level in the static crystal's bands, which is crude at 10²¹ per cm³. Phonon drag and polarons are left out, and whether the crystal can be so doped or so heated isn't calculated.", "The remaining notes are on the crystal's structure and ground state.", "r²SCAN puts Cu's and Ag's filled d levels too high, so such a compound's gap is typically 0.6 to 1.1 eV too narrow, and can close."], "caution": "Some of these results are doubtful; see the notes after them.", "structure": {"cell": {"a": 7.741, "b": 7.839, "c": 11.047}, "sites": [["Ag", "4e", 0, 0.25, 0.6237], ["Sn", "4c", 0.25, 0.25, 0.25], ["Sb", "4a", 0, 0, 0], ["S", "8h", 0, 0.0237, 0.2504], ["S", "8i", 0.2458, 0.25, 0.0198]], "relaxed_in": "r²SCAN", "starting_structure": "a calculated one from the Alexandria database"}, "values": {"net_doping_per_cm3": [1e+18, 1e+19, 1e+20, 1e+21], "seebeck_coefficient_microvolt_per_K": {"300 K": [-65, -113, -75, null], "600 K": [-62, -76, -119, null], "900 K": [-65, -71, -106, null]}, "seebeck_coefficient_with_scattering_by_density_of_states_microvolt_per_K": {"300 K": [-136, -109, -19, null], "600 K": [-96, -92, -58, null], "900 K": [-92, -91, -78, null]}, "seebeck_coefficient_by_axis_microvolt_per_K": {"a": {"300 K": [-132, -140, -74, null], "600 K": [-103, -111, -125, null], "900 K": [-95, -99, -124, null]}, "b": {"300 K": [-92, -122, -66, null], "600 K": [-63, -75, -108, null], "900 K": [-60, -65, -98, null]}, "c": {"300 K": [23, -72, -87, null], "600 K": [-28, -47, -124, null], "900 K": [-47, -53, -99, null]}}, "conductivity_over_relaxation_time_1e18_per_ohm_m_s": {"300 K": [0.85, 1.1, 6.8, null], "600 K": [3.6, 3.8, 7.1, null], "900 K": [7.7, 7.9, 9.9, null]}, "conductivity_over_relaxation_time_by_axis_1e18_per_ohm_m_s": {"a": {"300 K": [0.71, 1.0, 6.3, null], "600 K": [3.1, 3.3, 6.5, null], "900 K": [6.8, 6.9, 9.1, null]}, "b": {"300 K": [1.0, 1.4, 7.7, null], "600 K": [4.0, 4.2, 7.7, null], "900 K": [8.2, 8.3, 10, null]}, "c": {"300 K": [0.83, 0.99, 6.4, null], "600 K": [3.7, 3.8, 7.0, null], "900 K": [8.2, 8.3, 10, null]}}, "undoped_seebeck_coefficient_microvolt_per_K": {"300 K": -56, "600 K": -61, "900 K": -65}, "undoped_seebeck_coefficient_with_scattering_by_density_of_states_microvolt_per_K": {"300 K": -139, "600 K": -97, "900 K": -92}, "undoped_seebeck_coefficient_by_axis_microvolt_per_K": {"a": {"300 K": -128, "600 K": -102, "900 K": -94}, "b": {"300 K": -85, "600 K": -62, "900 K": -59}, "c": {"300 K": 38, "600 K": -26, "900 K": -46}}, "undoped_conductivity_over_relaxation_time_1e18_per_ohm_m_s": {"300 K": 0.83, "600 K": 3.6, "900 K": 7.7}, "undoped_conductivity_over_relaxation_time_by_axis_1e18_per_ohm_m_s": {"a": {"300 K": 0.68, "600 K": 3.0, "900 K": 6.8}, "b": {"300 K": 0.98, "600 K": 4.0, "900 K": 8.2}, "c": {"300 K": 0.83, "600 K": 3.7, "900 K": 8.2}}, "undoped_carriers_of_each_sign_per_cm3": {"300 K": 8.5e+18, "600 K": 4.1e+19, "900 K": 9.9e+19}, "fermi_level_above_the_conduction_band_bottom_eV": {"300 K": [0.02, 0.04, 0.17, null], "600 K": [0.07, 0.08, 0.16, null], "900 K": [0.11, 0.12, 0.16, null]}, "conductivity_mass_in_electron_masses": {"300 K": [0.37, 0.37, 0.42, null], "600 K": [0.41, 0.41, 0.44, null], "900 K": [0.46, 0.46, 0.48, null]}, "seebeck_mass_in_electron_masses": {"300 K": [0.39, 0.4, 0.56, null], "600 K": [0.52, 0.52, 0.59, null], "900 K": [0.61, 0.61, 0.63, null]}, "highest_power_factor_over_relaxation_time_1e10_W_per_m_K2_s": {"300 K": 3.9, "600 K": 12, "900 K": 21}, "doping_at_that_power_factor_per_cm3": {"300 K": 1e+20, "600 K": 2e+20, "900 K": 4e+20}, "seebeck_coefficient_at_that_power_factor_microvolt_per_K": {"300 K": -65, "600 K": -93, "900 K": -97}, "with_a_coefficient_of_at_least_100_microvolt_per_K": {"highest_power_factor_over_relaxation_time_1e10_W_per_m_K2_s": {"300 K": 3.1, "600 K": 12, "900 K": 21}, "doping_at_that_power_factor_per_cm3": {"300 K": 4e+19, "600 K": 2e+20, "900 K": 4e+20}, "seebeck_coefficient_at_that_power_factor_microvolt_per_K": {"300 K": -100, "600 K": -100, "900 K": -101}}, "gap_of_these_bands_eV": 0.05}, "ground_state": {"method": "r²SCAN", "program": "dft", "energy_above_hull_meV_per_atom": 45, "magnetic_order": "none"}, "notes_on_the_results": {"notes": ["The undoped crystal's own electrons and holes change the coefficient by 10 μV/K or more up to 10¹⁹ per cm³ at 300 K, up to 10²⁰ at 600 K and up to 10²⁰ at 900 K, and the second set's often at heavier doping and lower temperature too. Those values hang on the gap, and on giving electrons and holes the same relaxation time. r²SCAN usually makes a gap too narrow. HSE06 gives these bands a gap of 0.43 eV.", "The bands have a gap of 0.05 eV, against a gap of 0.06 eV without spin–orbit coupling. A narrow gap or an overlap can change much with the method, and these results with it.", "Within 0.3 eV of their bottom, the conduction bands have minima at Γ (one valley) and at Γ (one valley, 0.13 eV higher).", "A null Seebeck coefficient at one doping is where the Fermi level would lie over 0.5 eV beyond the gap, which wasn't calculated.", "The highest power factor is sought among the dopings of 10¹⁷ to 10²¹ per cm³ that give the coefficient the carriers' own sign, and leave the Fermi level within 0.5 eV of the gap. At 300, 600 and 900 K its coefficient is under 100 μV/K in size, so the carriers' own conduction of heat would leave a poor thermoelectric."]}, "run_times": {"this_property": ["r²SCAN+SOC single point with band energies, 3 runs (14 atoms, 180 k-points): from 27 s (bands at 27 k-points) to 97 s (bands at 201 k-points) on 16 vCPUs (AMD EPYC), summing to 3.5 min.", "BoltzTraP2, band interpolation and Boltzmann transport (14 atoms, 6 bands, 349 irreducible k-points): 4 s on 4 vCPUs (AMD EPYC).", "BoltzTraP2, band interpolation and search for valleys (14 atoms, 6 bands, 349 irreducible k-points): 3 s on 4 vCPUs (AMD EPYC).", "Together these used 56 vCPU-minutes."]}}